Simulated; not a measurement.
{"formula": "CdMnCl4", "space_group": "R-3m", "property": "band gap", "method": {"name": "HSE06, without phonons or spin–orbit coupling", "program": "dft"}, "notes": ["Excitations within a partly filled d shell can absorb light far below this gap.", "The remaining notes are on the crystal's structure and ground state.", "r²SCAN+U+rVV10 can choose the wrong magnetic order, or give one to a crystal that really has none."], "caution": "The crystal's structure or ground state is in some doubt; see the notes after the results.", "values": {"band_gap_eV": 4.48, "gap_type": "direct", "valence_top_at": "Γ", "conduction_bottom_at": "Γ", "least_direct_gap_eV": 4.48, "sizes_of_the_largest_moments_within_atomic_spheres_μB": {"Mn": 4.53}}, "structure": {"cell": {"a": 3.76, "c": 34.96}, "sites": [["Cd", "3a", 0, 0, 0], ["Mn", "3b", 0, 0, 0.5], ["Cl", "6c", 0, 0, 0.2055], ["Cl", "6c", 0, 0, 0.3755]], "relaxed_in": "r²SCAN+U+rVV10 (U = 1.7 eV on Mn)", "starting_structure": "a calculated one, made by putting other elements into a structure from the Materials Project or the Crystallography Open Database and relaxing it with the learned potential PET-OMat"}, "ground_state": {"method": "r²SCAN+U+rVV10", "program": "dft", "energy_above_hull_meV_per_atom": 4, "band_gap_eV": 3.69, "magnetic_order": "ferromagnetic", "kind_of_order_is_decided_in_this_method": false}, "notes_on_the_results": {"notes": ["Both edges belong to the majority spin.", "The remaining notes are on the crystal's structure and ground state.", "The magnetic order is undecided, since the lowest states are too close to rank with confidence.", "The gap depends on the order: in r²SCAN+U+rVV10 and on the same k-points, another state, with opposed spins and no net moment, has a gap that is 0.05 eV wider."], "on_the_method": {"known_error": "We have no test on such salts of divalent manganese, and in our tests on ten ionic halides without moments, to which it gave 4 to 6 eV, HSE06 was 1.1 to 2.6 eV narrower than the measured band gap."}}, "run_times": {"this_property": ["HSE06 single point with band energies (6 atoms, 49 k-points, bands at 3 k-points, spin-polarised): 19 s on 16 vCPUs (Intel Xeon)."]}}